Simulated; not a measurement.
{"formula": "K2YbP4O12", "space_group": "I-4", "property": "relaxed structure and formation energy", "method": {"name": "r²SCAN", "program": "dft", "known_error": "On oxides and halides in our tests, it missed measured formation enthalpies by 0.07 eV per atom and volumes by 1% on average. Its competing phases and elements may have used any of our builds. Put on one zero, their energies agreed within 0.13 meV per atom in nine of ten, but about one magnetic run in fifty ended in another state."}, "notes": ["A learned potential took the relaxation's first steps, and DFT finished it. No distortion of lower symmetry was looked for, except any that an order of spins or orbitals brings, so the crystal may be unstable against one.", "The hull is built from a list of measured and predicted phases of these elements, in the same method. Most of those were relaxed by a learned potential and then loosely by DFT, which in a few left the potential's cell as it was.", "A label such as O1 counts that element's sites, in the structure's order.", "The formation energy is relative to bcc K, fcc Yb, black P (measured enthalpies usually start from red P or else from white P, which lies higher) and O₂ molecules.", "Our list of phases has no other structure of this formula, so none was compared.", "r²SCAN binds trivalent Yb too weakly, by about 0.6 eV for each Yb atom beyond its usual error, and divalent YbCl₂ by 0.4, in our tests against measurement.", "With spin–orbit coupling a gap in r²SCAN is usually too narrow, so it needn't be nearer the real one than the gap without."], "caution": "Some of these results are doubtful; see the notes after them.", "structure": {"cell": {"a": 7.358, "c": 9.914}, "sites": [["K", "4e", 0, 0, 0.1733], ["Yb", "2c", 0, 0.5, 0.25], ["P", "8g", 0.1614, 0.2183, 0.5343], ["O", "8g", 0.0523, 0.8053, 0.5694], ["O", "8g", 0.1104, 0.6923, 0.0409], ["O", "8g", 0.1825, 0.7437, 0.3353]], "relaxed_in": "r²SCAN", "before_relaxation": {"source": "a guess, made by putting other elements into another crystal's structure, and relaxing or resizing it with learned potentials", "space_group": "I-4", "cell": {"a": 7.313, "c": 9.828}, "sites": [["K", "4e", 0, 0, 0.177], ["Yb", "2c", 0, 0.5, 0.25], ["P", "8g", 0.1608, 0.2197, 0.5329], ["O", "8g", 0.0524, 0.8055, 0.5703], ["O", "8g", 0.1093, 0.6895, 0.0449], ["O", "8g", 0.1854, 0.7416, 0.3368]]}}, "values": {"formation_energy_eV_per_atom": -2.566, "energy_above_hull_meV_per_atom": 31, "cohesive_energy_eV_per_atom": 5.27, "band_gap_eV": 0.14, "gap_is_direct": true, "least_direct_gap_eV": 0.14, "density_g_per_cm3": 3.51, "volume_Å3_per_atom": 14.12, "magnetic_order": "none", "formation_energy_with_spin_orbit_eV_per_atom": -2.56, "band_gap_with_spin_orbit_eV": 0.0, "states_at_fermi_level_with_spin_orbit_per_eV_per_atom": null, "dimensions_of_bonding": 3, "is_polar": false, "nearest_neighbours_Å": {"P–O": 1.48, "Yb–O": 2.39, "K–O": 2.74}, "neighbours": {"K": "10 O at 2.74 to 3.21 Å", "Yb": "8 O (4 at 2.39 and 4 at 2.64 Å) [YbO₈ triangular dodecahedron]", "P": "4 O (1 at 1.48, 1 at 1.49 and 2 at 1.62 Å)", "O1": "2 P at 1.62 Å (128° apart) and 1 K at 2.95 Å", "O2": "1 P at 1.48 Å, 1 Yb at 2.64 Å and 2 K at 2.74 and 3.21 Å", "O3": "1 P at 1.49 Å, 1 Yb at 2.39 Å and 2 K at 2.82 and 2.95 Å"}, "shortest_distances_of_other_pairs_Å": {"K–K": 3.44, "K–P": 3.52, "K–Yb": 3.76}, "lowest_mixture_of_other_formulas": [{"formula": "KYbP4O12", "space_group": "P2_1/c", "share_of_atoms": 0.379, "formation_energy_eV_per_atom": -2.587, "structure_is_from": "the Materials Project"}, {"formula": "KYbP2O7", "space_group": "P2_1/c", "share_of_atoms": 0.347, "formation_energy_eV_per_atom": -2.799, "structure_is_from": "the Materials Project"}, {"formula": "KPO3", "space_group": "P2_1/c", "share_of_atoms": 0.263, "formation_energy_eV_per_atom": -2.45, "structure_is_from": "the Materials Project"}, {"formula": "P", "space_group": "P2/c", "share_of_atoms": 0.011, "formation_energy_eV_per_atom": -0.02, "lies_below_the_elements_reference": true}], "energy_above_that_mixture_meV_per_atom": 31}, "notes_on_the_results": {"notes": ["The values with spin–orbit coupling rest on a further run, with no atom moved. All the others leave it out. The states vary steeply with energy near the Fermi level, so their average can be far from the density at that level itself.", "With a gap as narrow as this crystal's, r²SCAN can put the wrong valley lowest, as it does in Ge.", "Through its 8 O, Yb shares corners with 8 P. Through its 4 O, P shares corners with 2 Yb and 2 P (P–O–P 128°). That count leaves out K.", "The relaxed crystal is itself among the listed phases, one built by analogy with a form of K₂SrP₄O₁₂.", "No moments survive from a start with parallel spins.", "The band gap is direct, at Γ. The valence bands are as high at the zone-boundary point k = (0.5, 0.5, 0), to within 0.01 eV. r²SCAN puts ytterbium's filled 4f states too high, so the real gap may be much wider than r²SCAN's. Here k is in the reciprocal axes of the conventional cell.", "With spin–orbit coupling any gap is at most 0.02 eV."]}, "run_times": {"relaxation_and_ground_state": ["The learned potential PET-MAD, first guess at the structure, which DFT may not use (19 atoms): 12 s on 4 vCPUs (Intel Xeon).", "r²SCAN single point, 5 runs (19 atoms): from 15 s (4×4×4 k-mesh, light settings) to 35 s (4×4×4 k-mesh, spin-polarised, light settings) on 4 vCPUs, summing to 1.7 min.", "r²SCAN single point (19 atoms, 6×6×6 k-mesh): 16 s on 16 vCPUs (Intel Xeon).", "r²SCAN relaxation (19 atoms, 4×4×4 k-mesh, 6 steps): 8 s on 16 vCPUs (AMD EPYC).", "r²SCAN single point with band energies (19 atoms, 108 k-points, bands at 82 k-points): 20 s on 16 vCPUs (Intel Xeon).", "r²SCAN single point with band energies (19 atoms, 108 k-points, bands at 16 k-points): 31 s on 4 vCPUs (Intel Xeon).", "r²SCAN+SOC single point with band energies (19 atoms, 4×4×4 k-mesh, bands at 9 k-points): 26 s on 16 vCPUs (Intel Xeon).", "r²SCAN+SOC single point with density of states (19 atoms, 4×4×4 k-mesh, 8×8×8 k-mesh for the density of states): 3.5 min on 16 vCPUs (Intel Xeon).", "Together these used 84 vCPU-minutes."]}}